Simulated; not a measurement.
{"title": "A matched pair for the selective deposition of HfO₂: HfCp(NMe₂)₃, with Et₂S as the inhibitor, on Cu(111) and on HfO₂", "precursor": "HfCp(NMe₂)₃ [(cyclopentadienyl)tris(dimethylamido)hafnium]", "inhibitor": "Et₂S [diethyl sulfide]", "co-reactant": "H₂O [water]", "series": ["Selective deposition: HfCp(NMe₂)₃ [(cyclopentadienyl)tris(dimethylamido)hafnium], after each inhibitor, on two surfaces. The first is bare Cu(111), and the second is amorphous HfO₂ with 6.7 OH per nm²"], "method": "Plane-wave PAW DFT, on periodic slabs. Learned potentials quenched any glass and proposed the poses and paths, and r²SCAN+rVV10 refined the lowest, so it gives the structures, bond lengths and charges. The other functionals' energies are single points on those structures, with hybrids only where the slab has a gap. A lower pose or path may exist, and only a few sorts of first reaction were searched. On a layer those were up to three sorts at what is left of the surface, and one attack on the inhibitor.", "known_errors": "Such calculations failed our test of whether they predict a measured selectivity. A kinetic rule, which we fixed beforehand, turned their energies into a call of growth on one surface, on the other, or with no selectivity. It was right for 22 of 50 published cases (44%), where always saying “no selectivity” is right for 25. Of the 25 selective cases it got 6 and had 3 backwards, and it called 9 of the other 25 selective. Where all the functionals agreed it was right for 19 of 38. On 24 further cases it got 11, as does that same guess. This tests the slabs, the energies and that rule together, and says nothing of any one energy's accuracy. The simpler comparisons of rates that are given here weren't tested themselves, and neither they nor the methods' agreement should be read as a forecast of whether or where a film grows. Each surface is one small, ideal patch, which is taken to stay as it is. A rate is that of the most reactive site that was found, however scarce, so a face with few such sites can seem as reactive as one with many. Steps, grain boundaries, dirt, later reactions, the precursor's decomposition in the gas and the growth of nuclei are left out, so a ratio of first steps' rates isn't a film's selectivity. This method's transition states missed our check against measurements: r²SCAN+rVV10 put 18 of 19, mostly of small molecules on silicon and metals, lower against the gas than experiments do, and was off by 0.38 eV on average (76% of their mean size, or 3.7 decades in a rate at 250 °C), and rev-vdW-DF2 by 0.30 eV (59%). A second check judged r²SCAN+rVV10's mean errors by pass marks that we fixed beforehand. Its measurements are mostly of small molecules, and its desorptions mostly of weakly bound ones, near 200 K. The 55 free-energy barriers to desorption from metals were 22% off, mostly too high, which passes, but is no better than guessing one value for all (rev-vdW-DF2 was 30% off, mostly too low, and misses). Without Au and Ag r²SCAN+rVV10's error is 32%, which would miss. The 31 on bare oxides and graphite were 18% off, which passes (rev-vdW-DF2 was 29% off, and misses). The 20 prefactors of desorption were 1.5 decades off, mostly too high, which only just passes, but is no better than guessing one value for all. The 16 free-energy barriers to a first reaction on metals were 26% off, mostly too low, which misses (rev-vdW-DF2 was 26% off, mostly too low, and misses). The 14 free-energy barriers to a layer's decomposition on metals were 51% off, mostly too high, which misses, and is no better than guessing one value for all (rev-vdW-DF2 was 50% off, and misses). The worst was four times too high, in a perfect layer that left its fragments no free site, and 3 more layers gave no value. The 10 chances that a precursor reacts at a collision were 4.2 decades off, too high in 8, which misses, and is no better than guessing one value for all (rev-vdW-DF2 was 4.0 decades off, too high in 8, and misses). About half of those references are our estimates from the dose that saturates a face, whereas the calculation is for its best site. The 12 chances that H₂ or CH₄ reacts at a collision with a metal were 1.6 decades off, too high in 12, which passes (rev-vdW-DF2 was 1.0 decades off, too high in 10, and passes). The 43 full layers' densities were 27% off, which misses. On metals the outcome was right for 42 of 43 molecules that react on heating, and 18 of 27 that leave whole, which misses. Another 5 of its slowest cases hadn't ended. No rate was checked for a precursor of Mo, Ru or Hf, on a native oxide, or for any precursor on a layer.", "definitions": "Energies are electronic ones, in eV, with no zero-point term. A binding energy, a top and a reaction energy count from the surface and the molecule apart, and are negative where they lie lower. A reaction's top is its highest saddle, or what stands in for one, and its products may lie higher still. Its barrier is that top above the whole molecule's bound state, as it's given. No barrier was searched between that state and the gas or a path's start, so the desorption barrier is taken as the binding's size. A reaction's values are those of the site where its path was followed, and its product may lie lower at another. A table of the fastest reaction's rates takes each method's own fastest at each temperature. But on a layer each reaction's way in from the gas was followed too, and gives the top where it's the harder step. A layer's loss counts from the intact layer, with any co-reactant apart. It's that of one of the better-held molecules, so a weaker one may go sooner, and the last ones later. A method that has no value for it is given r²SCAN+rVV10's in the fates. Those and the uptakes are a freshly dosed layer's, before any co-reactant. A star marks what is bound to the surface, and ·H a molecule or ligand that has taken up a hydrogen.", "rates": {"about": "Rates are by transition-state theory, from each named method's energies on r²SCAN+rVV10's structures, with a value for each temperature. The spread is the range of the methods' logarithms. rev-vdW-DF2 and optB88-vdW are close kin, so their agreement shows little. Gases are ideal, with their translation, rigid rotation, symmetry number and spin. Calculated vibrations are r²SCAN+rVV10's harmonic ones, of the whole molecule and of the surface's light atoms that it engages. A small imaginary one counts as real, and any under 50 cm⁻¹ is raised to that. Estimated vibrations come from a rule of ours, which turns a gas's rigid motions into soft vibrations and is fitted to calculated ones, so their prefactors are only typical ones. On 919 calculated states, most of them outside that fit, it misses the free energy's thermal part by 12% on average (about 13-fold in a rate at 280 °C), and by far more with bulky ligands, so it's shifted to match a like calculated state where there is one. For a bulky precursor that is bonded or reacting on an insulator's layer, that shift instead comes from fits of ours to how tightly its structure is held, made on about 4,000 calculated states. With each face left out in turn, they miss those states' thermal part by 5% on average (about threefold in a rate at 250 °C). They're less sure in the most crowded states, and at a top that is no saddle. On a conductor's layer the same fits are used, and are less sure, since they were made on insulators. They're corrected there by half of their mean miss on the clean face, for that precursor or else for others. Every site is taken to cover 0.2 nm², to match the calculated one, to ignore its neighbours and to trap each molecule that strikes it while it's empty. Desorption follows from that by detailed balance. “At once” marks a constant over kT/h, about 10¹³ s⁻¹, where this theory fails and no spread is given. A reaction's rate is how fast an unreacted site is converted for good, if that were its only reaction. A product can fall back until its by-product leaves, or until a further step uses it up, which is assumed to take a second. Only the time that a site spends unreacted is counted, so a rate can exceed that step's. A layer's group that leaves as a molecule counts as lost only once it's in the gas. An H atom that splits off an arriving molecule on a metal is assumed not to return. The rate includes the wait for a molecule, so it can't exceed the collisions, and methods that all reach that limit may still differ on the barrier. Tunnelling, other conformers and a weakly bound molecule's free gliding are left out, so the spread isn't the whole error. These are single steps on an ideal face, and not rates of growth.", "celsius": [150, 250, 350], "pressures_Pa": {"precursor": 10, "inhibitor": 100, "co-reactant": 100}}, "surfaces": {"Cu(111)": {"is": "bare Cu(111)", "work_function_eV": {"r²SCAN+rVV10": 4.93}}, "HfO₂": {"is": "amorphous HfO₂ with 6.7 OH per nm²", "note": "This is one patch of 1.2 nm² of one glass, whose sites differ from each other and from other patches'.", "slab's_band_edges_from_the_vacuum_eV": {"r²SCAN+rVV10": {"highest_filled": -5.69, "lowest_empty": -1.4}, "HSE06-D3(BJ)": {"highest_filled": -6.39, "lowest_empty": -1.07}}}}, "precursor_on_the_clean_surfaces": {"Cu(111)": {"cell": "0.88 nm², 64 atoms before the gas, 4×4 k-points and 510 eV", "doubts": ["Some of these results are doubtful; see the notes after them."], "whole_molecule": {"held_by": "3 bonds between its N and the face's Cu and 3 bonds between its Hf and the face's Cu", "shortest_distances_Å": {"its N to the face's Cu": 2.24, "its Hf to the face's Cu": 3.09}, "its_most_stretched_bond": "Hf–N, by 4%", "bader_charge_of_the_bound_molecule_e": 0.0, "binding_energy_eV": {"r²SCAN+rVV10": -1.37, "rev-vdW-DF2": -0.8, "optB88-vdW": -1.01, "spread": "0.57 eV (42%)"}, "vibrations": "calculated", "desorption": {"log10_prefactor_per_second_at_250_C": 21.4, "log10_rate_constant_per_second": {"r²SCAN+rVV10": [5.9, 8.9, 10.8], "rev-vdW-DF2": [12.6, "at once", "at once"], "optB88-vdW": [10.1, 12.3, "at once"], "spread": [6.7, null, null]}}}, "fastest_reaction_by_r²SCAN+rVV10_at_250_C": {"equation": "HfCp(NMe₂)₃ → C₁₁H₂₂HfN₃* + H*, by C–H scission", "doubts": ["Some of these results are doubtful; see the notes after them."], "sort": "scission of one of its C–H bonds", "lengths_at_its_top_Å": {"C–H, parting": 1.83}, "bader_charge_of_the_gas's_atoms_at_its_end_e": 0.03, "barrier_eV": {"r²SCAN+rVV10": 0.72, "rev-vdW-DF2": 0.46, "optB88-vdW": 0.47, "spread": "0.26 eV (36%)"}, "reaction_energy_eV": {"r²SCAN+rVV10": -0.87, "rev-vdW-DF2": -0.5, "optB88-vdW": -0.7, "spread": "0.37 eV (43%)"}, "vibrations": "calculated", "log10_prefactor_per_second_at_250_C": 15.0, "notes_on_the_results": {"doubts": ["By r²SCAN+rVV10 at 250 °C its H could return within a second, so its rate holds only if that H is carried off."]}}, "other_reactions": [{"equation": "HfCp(NMe₂)₃ → Hf(C₅H₅)(NMe₂)₂* + NMe₂*", "doubts": ["Some of these results are doubtful; see the notes after them."], "r²SCAN+rVV10": {"reaction_energy_eV": -1.3}, "notes_on_the_results": {"doubts": ["At 250 °C its product mostly falls back.", "On its path the molecule comes near its periodic image, so the values include that contact."]}}, {"equation": "HfCp(NMe₂)₃ → Hf(NMe₂)₃* + C₅H₅*", "doubts": ["Some of these results are doubtful; see the notes after them."], "r²SCAN+rVV10": {"reaction_energy_eV": -1.75}, "notes_on_the_results": {"doubts": ["Another proposed path, which might be lower, came to nothing in DFT.", "On its path the molecule comes near its periodic image, so the values include that contact.", "Its reaction energy is that of a lower form of the product, to which no way was calculated."]}}], "notes_on_the_results": {"doubts": ["The bound molecule comes within 2.3 Å of its periodic image, so its energy includes that contact."]}}, "HfO₂": {"cell": "1.19 nm², 105 atoms before the gas, 1×1 k-points and 540 eV", "doubts": ["Some of these results are doubtful; see the notes after them."], "whole_molecule": {"held_by": "1 bond between its Hf and the face's O, 1 bond between its N and the face's Hf and 1 hydrogen bond between its N and the face's H", "shortest_distances_Å": {"its Hf to the face's O": 2.12, "its N to the face's Hf": 2.43, "its N to the face's H": 1.7}, "its_most_stretched_bond": "Hf–N, by 14%", "bader_charge_of_the_bound_molecule_e": 0.07, "binding_energy_eV": {"r²SCAN+rVV10": -1.75, "rev-vdW-DF2": -1.42, "optB88-vdW": -1.76, "HSE06-D3(BJ)": -1.78, "ωB97M-V": -1.88, "spread": "0.46 eV (26%)"}, "vibrations": "calculated"}, "fastest_reaction_by_r²SCAN+rVV10_at_250_C": {"equation": "O–H* + HfCp(NMe₂)₃ → O–Hf(C₅H₅)(NMe₂)₂* + HNMe₂", "doubts": ["Some of these results are doubtful; see the notes after them."], "sort": "exchange of its NMe₂ with the face's O–H", "lengths_at_its_top_Å": {"O–H, parting": 1.12, "H–N, forming": 1.45, "Hf–O, forming": 2.11}, "barrier_eV": {"r²SCAN+rVV10": 0.02, "rev-vdW-DF2": 0.02, "optB88-vdW": 0.02, "HSE06-D3(BJ)": 0.04, "ωB97M-V": 0.07, "spread": "0.05 eV"}, "reaction_energy_with_the_by_product_in_the_gas_eV": {"r²SCAN+rVV10": -1.68, "rev-vdW-DF2": -1.4, "optB88-vdW": -1.63, "HSE06-D3(BJ)": -1.87, "ωB97M-V": -1.83, "spread": "0.47 eV (28%)"}, "the_same_with_the_product_settled_to_a_lower_form_which_the_rates_do_not_use_eV": {"r²SCAN+rVV10": -1.89, "rev-vdW-DF2": -1.62, "optB88-vdW": -1.85, "HSE06-D3(BJ)": -2.09, "ωB97M-V": -2.02, "spread": "0.47 eV (25%)"}, "desorption_barrier_of_the_by_product_eV": {"r²SCAN+rVV10": 0.79, "rev-vdW-DF2": 0.63, "optB88-vdW": 0.79, "HSE06-D3(BJ)": 0.6, "ωB97M-V": 0.87, "spread": "0.27 eV (34%)"}, "vibrations": "calculated", "log10_prefactor_per_second_at_250_C": 12.5, "notes_on_the_results": {"doubts": ["Another proposed path, which might be lower, came to nothing in DFT."]}}, "other_reactions": [{"equation": "HfCp(NMe₂)₃ → Hf(C₅H₅)(NMe₂)₂* + NMe₂*", "doubts": ["Some of these results are doubtful; see the notes after them."], "r²SCAN+rVV10": {"reaction_energy_eV": -1.46}, "notes_on_the_results": {"doubts": ["No barrier was found.", "At 250 °C its product mostly falls back.", "Its path starts from a shallow minimum 1.08 eV above the bound molecule in r²SCAN+rVV10, so a molecule that has settled needs at least that much.", "On its path the molecule comes near its periodic image, so the values include that contact.", "Its reaction energy is that of a lower form of the product, to which no way was calculated."]}}, {"equation": "O–H* + HfCp(NMe₂)₃ → O–Hf(NMe₂)₃* + CpH", "doubts": ["Some of these results are doubtful; see the notes after them."], "r²SCAN+rVV10": {"reaction_energy_with_the_by_product_in_the_gas_eV": -0.36, "the_same_with_the_product_settled_to_a_lower_form_which_the_rates_do_not_use_eV": -1.19}, "notes_on_the_results": {"doubts": ["On its path the molecule comes near its periodic image, so the values include that contact."]}}], "notes_on_the_results": {"doubts": ["The face has rearranged under the bound molecule, in that 1 of its Hf–O bonds parted. The binding includes that, and no barrier to it was searched for."]}}}, "inhibitor_on_the_clean_surfaces": {"Cu(111)": {"cell": "0.88 nm², 64 atoms before the gas, 4×4 k-points and 510 eV", "whole_molecule": {"held_by": "2 bonds between its S and the face's Cu", "shortest_distances_Å": {"its S to the face's Cu": 2.3}, "bader_charge_of_the_bound_molecule_e": 0.04, "binding_energy_eV": {"r²SCAN+rVV10": -1.26, "rev-vdW-DF2": -0.95, "optB88-vdW": -0.98, "spread": "0.31 eV (25%)"}, "vibrations": "calculated", "desorption": {"log10_prefactor_per_second_at_250_C": 16.6, "log10_rate_constant_per_second": {"r²SCAN+rVV10": [2.6, 5.3, 7.1], "rev-vdW-DF2": [6.3, 8.3, 9.6], "optB88-vdW": [6.0, 8.0, 9.4], "spread": [3.7, 3.0, 2.5]}}}, "fastest_reaction_by_r²SCAN+rVV10_at_250_C": {"equation": "Et₂S → C₄H₉S* + H*, by C–H scission", "doubts": ["Some of these results are doubtful; see the notes after them."], "sort": "scission of one of its C–H bonds", "lengths_at_its_top_Å": {"C–H, parting": 1.67}, "bader_charge_of_the_gas's_atoms_at_its_end_e": -0.59, "barrier_eV": {"r²SCAN+rVV10": 1.38, "rev-vdW-DF2": 1.44, "optB88-vdW": 1.53, "spread": "0.15 eV (11%)"}, "top_eV": {"r²SCAN+rVV10": 0.12, "rev-vdW-DF2": 0.48, "optB88-vdW": 0.55, "spread": "0.43 eV (358%)"}, "reaction_energy_eV": {"r²SCAN+rVV10": -0.7, "rev-vdW-DF2": -0.23, "optB88-vdW": -0.19, "spread": "0.51 eV (73%)"}, "vibrations": "calculated", "log10_prefactor_per_second_at_250_C": 12.8, "notes_on_the_results": {"doubts": ["By r²SCAN+rVV10 at 250 °C its H could return within a second, so its rate holds only if that H is carried off.", "Its reaction energy is that of a lower form of the product, to which no way was calculated."]}}, "log10_rate_of_the_fastest_reaction_per_site_per_second": {"r²SCAN+rVV10": [-1.6, 0.9, 1.3], "rev-vdW-DF2": [-3.2, -2.3, -1.7], "optB88-vdW": [-3.7, -3.0, -2.2], "spread": [2.1, 3.9, 3.5]}, "other_reactions": [{"equation": "Et₂S → C₂H₅S* + C₂H₅*", "doubts": ["Some of these results are doubtful; see the notes after them."], "r²SCAN+rVV10": {"top_eV": 0.16, "reaction_energy_eV": -1.25}, "notes_on_the_results": {"doubts": ["Its reaction energy is that of a lower form of the product, to which no way was calculated."]}}]}, "HfO₂": {"cell": "1.19 nm², 105 atoms before the gas, 1×1 k-points and 540 eV", "whole_molecule": {"held_by": "1 bond between its S and the face's Hf", "shortest_distances_Å": {"its S to the face's Hf": 2.9}, "bader_charge_of_the_bound_molecule_e": 0.05, "binding_energy_eV": {"r²SCAN+rVV10": -1.21, "rev-vdW-DF2": -1.04, "optB88-vdW": -1.27, "HSE06-D3(BJ)": -1.37, "ωB97M-V": -1.28, "spread": "0.33 eV (27%)"}, "vibrations": "calculated", "desorption": {"log10_prefactor_per_second_at_250_C": 16.9, "log10_rate_constant_per_second": {"r²SCAN+rVV10": [3.9, 6.4, 8.0], "rev-vdW-DF2": [5.9, 8.0, 9.4], "optB88-vdW": [3.1, 5.7, 7.5], "HSE06-D3(BJ)": [1.9, 4.8, 6.7], "ωB97M-V": [2.9, 5.6, 7.4], "spread": [4.0, 3.2, 2.7]}}}, "reactions": "None was found, of the sorts that are searched."}}, "inhibitor_layers": {"Cu(111)": {"form": "a layer of C₄H₉S from Et₂S, held by S–Cu and C–Cu bonds (Et₂S → C₄H₉S* + ½ H₂)", "molecules_in_the_cell": 4, "molecules_per_nm2": 2.7, "height_Å": 4.4, "bonds_to_the_face": {"C–Cu": {"for_each_molecule": 1.0, "mean_Å": 2.01}, "S–Cu": {"for_each_molecule": 1.5, "mean_Å": 2.37}}, "share_of_the_face_hidden_from_above": 0.89, "widest_opening_from_above_Å": 1.5, "widest_opening_with_one_missing_Å": 5.0, "energy_of_adding_the_first_eV": {"r²SCAN+rVV10": -0.41, "rev-vdW-DF2": -0.05, "optB88-vdW": -0.04, "spread": "0.37 eV (90%)"}, "loss_by_heat": {"equation": "C₄H₉S* → C₄H₈S + H*", "doubts": ["Some of these results are doubtful; see the notes after them."], "top_eV": {"r²SCAN+rVV10": 1.18, "rev-vdW-DF2": 1.18, "optB88-vdW": 1.29, "spread": "0.11 eV (9%)"}, "reaction_energy_with_the_by_product_in_the_gas_eV": {"r²SCAN+rVV10": 1.43, "rev-vdW-DF2": 1.22, "optB88-vdW": 1.38, "spread": "0.21 eV (15%)"}, "vibrations": "calculated", "log10_rate_per_molecule_per_second": {"r²SCAN+rVV10": [1.0, 3.3, 5.0], "rev-vdW-DF2": [0.9, 3.3, 4.9], "optB88-vdW": [-0.4, 2.2, 4.0], "spread": [1.4, 1.1, 1.0]}, "notes_on_the_results": {"doubts": ["Its molecules also rest on the face by a fully bonded N, O or S. Scissions at that atom weren't searched, so the layer may go far sooner than this."]}}, "loss_by_H₂O": {"equation": "C₄H₉S* + H₂O → Et₂S + OH*", "top_eV": {"r²SCAN+rVV10": 0.17, "rev-vdW-DF2": 0.3, "optB88-vdW": 0.27, "spread": "0.13 eV (76%)"}, "reaction_energy_with_the_by_product_in_the_gas_eV": {"r²SCAN+rVV10": 0.04, "rev-vdW-DF2": 0.07, "optB88-vdW": 0.15, "spread": "0.11 eV"}, "vibrations": "calculated", "log10_rate_per_molecule_per_second": {"r²SCAN+rVV10": [0.5, 0.8, 1.0], "rev-vdW-DF2": [-1.0, -0.4, 0.0], "optB88-vdW": [-0.6, -0.1, 0.2], "spread": [1.5, 1.2, 1.0]}}, "notes_on_the_results": {"doubts": ["At 200 °C, with the inhibitor at 100 Pa and what it gives off at 0.1 Pa, this layer's free energy is about 0.7 eV a cell above that of the clean face, by r²SCAN+rVV10 and a lone molecule's thermal terms. So it would fill only with more of the inhibitor, or less of that gas."]}}, "HfO₂": {"form": "a layer of whole Et₂S molecules (Et₂S → Et₂S*)", "molecules_in_the_cell": 3, "molecules_per_nm2": 2.5, "height_Å": 3.2, "bonds_to_the_face": {"S–Hf": {"for_each_molecule": 1.0, "mean_Å": 2.96}}, "share_of_the_face_hidden_from_above": 0.76, "widest_opening_from_above_Å": 3.6, "widest_opening_with_one_missing_Å": 5.6, "face's_protons_left_in_the_cell": {"O–H": 8}, "energy_of_adding_the_first_eV": {"r²SCAN+rVV10": -1.21, "rev-vdW-DF2": -1.03, "optB88-vdW": -1.27, "HSE06-D3(BJ)": -1.36, "ωB97M-V": -1.28, "spread": "0.33 eV (27%)"}, "notes_on_the_results": {"doubts": ["By r²SCAN+rVV10 this form wouldn't be taken up in 100 s at 100 Pa and then stay for a second, between 100 and 300 °C, so the layer may not form."]}}}, "precursor_on_a_full_layer": {"Cu(111)": {"note": "These take the layer as given, though r²SCAN+rVV10 doesn't show it to stay at 150 or 250 or 350 °C.", "cell": "1.48 nm², with 164 atoms in the slab and its layer, 2×2 k-points and a cutoff of 510 eV", "not_searched": ["The clean face's reaction HfCp(NMe₂)₃ → Hf(NMe₂)₃* + C₅H₅* wasn't searched here."], "whole_molecule": {"held_by": "no bond or hydrogen bond, going by distances", "shortest_distances_Å": {"its H to an inhibitor's H": 2.2}, "height_of_its_Hf_above_the_undisturbed_layer's_highest_heavy_atom_Å": 3.5, "bader_charge_of_the_bound_molecule_e": 0.0, "binding_energy_eV": {"r²SCAN+rVV10": -0.74, "rev-vdW-DF2": -0.65, "optB88-vdW": -0.94, "spread": "0.29 eV (39%)"}, "vibrations": "estimated", "desorption": {"log10_rate_constant_per_second": {"r²SCAN+rVV10": [11.6, "at once", "at once"], "rev-vdW-DF2": [12.7, "at once", "at once"], "optB88-vdW": [9.2, 11.1, 12.4], "spread": [3.5, null, null]}}}, "fastest_reaction_by_r²SCAN+rVV10_at_250_C": {"equation": "HfCp(NMe₂)₃ → C₁₁H₂₂HfN₃* + H*, by C–H scission", "doubts": ["Some of these results are doubtful; see the notes after them."], "sort": "scission of one of its C–H bonds", "lengths_at_its_top_Å": {"C–H, parting": 2.03}, "barrier_eV": {"r²SCAN+rVV10": 1.43, "rev-vdW-DF2": 1.45, "optB88-vdW": 1.44, "spread": "0.02 eV (1%)"}, "reaction_energy_eV": {"r²SCAN+rVV10": 0.62, "rev-vdW-DF2": 0.62, "optB88-vdW": 0.33, "spread": "0.29 eV (47%)"}, "vibrations": "estimated", "log10_prefactor_per_second_at_250_C": 12.3, "notes_on_the_results": {"doubts": ["By r²SCAN+rVV10 at 250 °C its H could return within a second, so its rate holds only if that H is carried off.", "Its saddle wasn't followed down to the reactants and the products.", "Its product has a HfC₁₁H₂₂N₃ with no bond to the face or the layer. Whether that would stay wasn't calculated."]}}, "log10_rate_of_the_fastest_reaction_per_site_per_second": {"r²SCAN+rVV10": [-10.7, -9.3, -8.2], "rev-vdW-DF2": [-12.0, -10.3, -9.1], "optB88-vdW": [-8.3, -7.3, -6.6], "spread": [3.7, 3.0, 2.5]}, "other_reactions": [{"equation": "HfCp(NMe₂)₃ → Hf(C₅H₅)(NMe₂)₂* + NMe₂*", "doubts": ["Some of these results are doubtful; see the notes after them."], "r²SCAN+rVV10": {"reaction_energy_eV": 1.43}, "notes_on_the_results": {"doubts": ["At 250 °C its product mostly falls back.", "The search moved inhibitors by up to 2.0 Å across the face, and the energies include that. No barrier to those moves was calculated, so the layer may block more than this shows."]}}, {"equation": "[C₄H₉S]* + HfCp(NMe₂)₃ → NMe₂* + [C₄H₉S]Hf(C₅H₅)(NMe₂)₂*, where the inhibitor's group is in square brackets", "doubts": ["Some of these results are doubtful; see the notes after them."], "r²SCAN+rVV10": {"reaction_energy_eV": 0.97}, "notes_on_the_results": {"doubts": ["At 250 °C its product mostly falls back.", "Its saddle wasn't followed down to the reactants and the products."]}}]}, "HfO₂": "It wasn't calculated, since this layer isn't shown to stay at any of these temperatures, by any of the methods."}, "precursor_on_a_layer_with_one_molecule_missing": {"Cu(111)": {"note": "These take the layer as given, though r²SCAN+rVV10 doesn't show it to stay at 150 or 250 or 350 °C.", "cell": "1.48 nm², with 150 atoms in the slab and its layer, 2×2 k-points and a cutoff of 510 eV", "not_searched": ["The clean face's reaction HfCp(NMe₂)₃ → Hf(NMe₂)₃* + C₅H₅* wasn't searched here."], "whole_molecule": {"held_by": "no bond or hydrogen bond, going by distances", "shortest_distances_Å": {"its C to the face's Cu": 2.72}, "height_of_its_Hf_above_the_undisturbed_layer's_highest_heavy_atom_Å": 1.4, "bader_charge_of_the_bound_molecule_e": 0.0, "binding_energy_eV": {"r²SCAN+rVV10": -0.99, "rev-vdW-DF2": -0.8, "optB88-vdW": -1.17, "spread": "0.37 eV (37%)"}, "vibrations": "estimated", "desorption": {"log10_prefactor_per_second_at_250_C": 19.1, "log10_rate_constant_per_second": {"r²SCAN+rVV10": [8.6, 10.7, 12.0], "rev-vdW-DF2": [10.9, 12.5, "at once"], "optB88-vdW": [6.4, 8.9, 10.5], "spread": [4.5, 3.6, null]}}}, "fastest_reaction_by_r²SCAN+rVV10_at_250_C": {"equation": "HfCp(NMe₂)₃ → C₁₁H₂₂HfN₃* + H*, by C–H scission", "doubts": ["Some of these results are doubtful; see the notes after them."], "sort": "scission of one of its C–H bonds", "lengths_at_its_top_Å": {"C–H, parting": 2.01}, "barrier_eV": {"r²SCAN+rVV10": 0.86, "rev-vdW-DF2": 0.87, "optB88-vdW": 0.95, "spread": "0.09 eV (10%)"}, "top_eV": {"r²SCAN+rVV10": -0.13, "rev-vdW-DF2": 0.07, "optB88-vdW": -0.23, "spread": "0.30 eV (231%)"}, "reaction_energy_eV": {"r²SCAN+rVV10": -0.39, "rev-vdW-DF2": -0.03, "optB88-vdW": -0.3, "spread": "0.36 eV (92%)"}, "vibrations": "estimated", "log10_prefactor_per_second_at_250_C": 12.7, "notes_on_the_results": {"doubts": ["By r²SCAN+rVV10 at 250 °C its H could return within a second, so its rate holds only if that H is carried off.", "Its saddle wasn't followed down to the reactants and the products."]}}, "log10_rate_of_the_fastest_reaction_per_site_per_second": {"r²SCAN+rVV10": [-0.5, -0.9, -1.1], "rev-vdW-DF2": [-2.9, -2.9, -2.9], "optB88-vdW": [0.5, -0.1, -0.6], "spread": [3.4, 2.8, 2.3]}, "other_reactions": [{"equation": "HfCp(NMe₂)₃ → Hf(C₅H₅)(NMe₂)₂* + NMe₂*", "doubts": ["Some of these results are doubtful; see the notes after them."], "r²SCAN+rVV10": {"top_eV": 0.19, "reaction_energy_eV": -0.01}, "notes_on_the_results": {"doubts": ["At 250 °C its product mostly falls back.", "Its saddle wasn't followed down to the reactants and the products.", "The search moved inhibitors by up to 2.1 Å across the face, and the energies include that. No barrier to those moves was calculated, so the layer may block more than this shows."]}}, {"equation": "[C₄H₉S]* + HfCp(NMe₂)₃ → NMe₂* + [C₄H₉S]Hf(C₅H₅)(NMe₂)₂*, where the inhibitor's group is in square brackets", "doubts": ["Some of these results are doubtful; see the notes after them."], "r²SCAN+rVV10": {"top_eV": 1.01, "reaction_energy_eV": 0.29}, "notes_on_the_results": {"doubts": ["At 250 °C its product mostly falls back.", "Its saddle wasn't followed down to the reactants and the products."]}}]}, "HfO₂": "It wasn't calculated, since this layer isn't shown to stay at any of these temperatures, by any of the methods."}, "comparison": {"about": "These are calculated steps on ideal slabs, and no forecast of whether or where a film grows, even where the methods agree. A rule that we built on such steps called 22 of 50 published cases of selective deposition rightly (44%), where always saying “no selectivity” gets 25. What follows comes from the same states as the rates above. The precursor's uptake is how often an empty site gains it for at least a second. Where the bound molecule stays that long, every collision is assumed to count, less any that a calculated saddle before that state turns back. Otherwise it's the collisions times the chance of its likeliest reaction that leaves its central atom there. It has a range where a product can fall back or carry that atom off, or where the whole molecule, if it ignored its neighbours, would fill most sites but leaves within a second, as the further step that uses that state up takes a second or no time. Where r²SCAN+rVV10 has a by-product leave within that second, its calculated exit is the further step, and gives no range. By our own criterion the inhibitor stays where a lone molecule takes the layer's form within 100 s at 100 Pa, and then can't return to the gas within a second. A form that loses an H to a metal, or an acidic one to a bare metallic nitride's N or a metal's adsorbed O (whose hop to the metal is assumed), stays instead unless it's over 0.2 eV uphill in free energy, with that H adsorbed or gone as H₂ at 0.1 Pa, and always where we lack the H's energy. The layer is then taken to be complete, unless heat removes one of its molecules, or takes one over the top of a scission on a metal (other than a β hydrogen's), within a second, which may only thin it, and the precursor then has no rate. Nor has it where a form that wouldn't last crosses such a top, or loses one of two fragments other than H, sooner than it returns to the gas. Otherwise, where no form stays the surface is taken to be clean, though a few molecules may still break there, and where only another form does, whose layer wasn't calculated, the precursor has no rate. A layer is full by our own cut-off on what a further molecule gains, and a missing molecule's site is as it was before the inhibitor came. Further bonds, cross-links and reactions of a molecule's leftover ligands are left out, and only a few sorts of loss were searched. A form that has given off a by-product is assumed not to return, though on a hydroxylated oxide it might, by taking a neighbouring OH's proton.", "the_inhibitor's_fate": {"Cu(111)": {"note": "These leave out a possible way of decomposing, which wasn't searched.", "r²SCAN+rVV10": ["doesn't stay", "thins or decomposes", "doesn't stay"], "rev-vdW-DF2": ["doesn't stay", "doesn't stay", "doesn't stay"], "optB88-vdW": ["doesn't stay", "doesn't stay", "doesn't stay"]}, "HfO₂": {"r²SCAN+rVV10": ["doesn't stay", "doesn't stay", "doesn't stay"], "rev-vdW-DF2": ["doesn't stay", "doesn't stay", "doesn't stay"], "optB88-vdW": ["doesn't stay", "doesn't stay", "doesn't stay"], "HSE06-D3(BJ)": ["doesn't stay", "doesn't stay", "doesn't stay"], "ωB97M-V": ["doesn't stay", "doesn't stay", "doesn't stay"]}}, "log10_of_the_precursor's_uptake_on_Cu(111)_over_that_on_HfO₂": {"without the inhibitor": {"r²SCAN+rVV10": [0.0, -0.1, -0.8], "rev-vdW-DF2": [-1.6, -2.5, -2.8], "optB88-vdW": [-0.1, -0.8, -1.6], "spread": [1.6, 2.4, 2.0]}}, "at_250_C": {"the inhibitor": "By r²SCAN+rVV10, on Cu(111) the inhibitor thins or decomposes, and on HfO₂ it doesn't stay. On Cu(111) the layer's form lasts only if the H that it loses is carried off. On Cu(111) heat removes a better-held molecule of the layer in about 10^-3 s (C₄H₉S* → C₄H₈S + H*, +1.4 eV). What that leaves can differ from the calculated gap. On Cu(111) H₂O removes a better-held molecule of the layer in about 10^-1 s (C₄H₉S* + H₂O → Et₂S + OH*, +0.0 eV). What that leaves can differ from the calculated gap. By rev-vdW-DF2 and optB88-vdW, on Cu(111) it doesn't stay.", "without the inhibitor": "By r²SCAN+rVV10, on Cu(111) the precursor is taken up by reacting (HfCp(NMe₂)₃ → C₁₁H₂₂HfN₃* + H*, by C–H scission), at about 10^4 s⁻¹. On Cu(111) that holds only if the H that it loses doesn't return, which is unlikely unless it reacts further, as the step is uphill in free energy even with that H gone as H₂. On HfO₂ the precursor is taken up by reacting (O–H* + HfCp(NMe₂)₃ → O–Hf(C₅H₅)(NMe₂)₂* + HNMe₂), at about 10^4 s⁻¹. Its calculated uptake is within tenfold on the two by r²SCAN+rVV10 and optB88-vdW, but at least tenfold faster on HfO₂ by rev-vdW-DF2. It's over 1 s⁻¹ on both by all 3 methods."}}, "run_times": {"about": "Measured hours of all the calculations that this pair draws on, most of which other records share. A card is a GPU.", "programs": ["dft", "dft", "PET-MAD-S 1.6.0", "dft-python", "simple-dftd3 1.7"], "r²SCAN+rVV10": {"core_hours": 2307.53, "card_hours": 0.13}, "rev-vdW-DF2": {"core_hours": 227.47}, "optB88-vdW": {"core_hours": 265.51}, "HSE06-D3(BJ)": {"core_hours": 3.18, "card_hours": 0.13}, "ωB97M-V": {"core_hours": 9.5, "card_hours": 0.28}, "searches, and other runs": {"core_hours": 786.01, "card_hours": 0.29}}}